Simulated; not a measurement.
{"title": "CH₃F adding across the Si–N back bond of (*NH)(*O)₂SiF, on α-cristobalite SiO₂(101) with 4.9 single silanols per nm²", "sort": "addition across a back bond", "process": "chemical etching, by neutral molecules or atoms in a vacuum, with no ions, light or solvent", "equation": "(*NH)(*O)₂SiF + CH₃F(g) → (*O)₂SiF₂···*NH(CH₃)", "notation": "A star marks an atom that is bound to the rest of the solid, a dot a dangling bond, and (g) one molecule or atom in the gas.", "surface": "α-cristobalite SiO₂(101) with 4.9 single silanols per nm². NH took the place of one of the O atoms that bind the reacting atom to the solid. On the reacting Si atom, F took the place of OH.", "molecules": ["CH₃F, fluoromethane"], "series": [{"series": "A molecule breaks one of a surface atom's bonds (the proton's relay: none; the surface: α-cristobalite SiO₂(101) with 4.9 single silanols per nm²; the site: 1; the bond: to *NH (a back bond); the atom's end groups: F; the atom's bonds to the solid: 3; the atom's replaced neighbours: 1 NH)", "what_changes": "the etchant", "here": "CH₃F"}, {"series": "A molecule breaks one of a surface atom's bonds (the etchant: CH₃F; the proton's relay: none; the surface: α-cristobalite SiO₂(101) with 4.9 single silanols per nm²; the site: 1; the atom's end groups: F; the atom's bonds to the solid: 3; the atom's replaced neighbours: 1 NH; the kind of bond: one to the solid)", "what_changes": "the bond", "here": "to *NH (a back bond)"}, {"series": "A molecule breaks one of a surface atom's bonds (the etchant: CH₃F; the proton's relay: none; the surface: α-cristobalite SiO₂(101) with 4.9 single silanols per nm²; the site: 1; the atom's end groups: F; the atom's bonds to the solid: 3; the kind of bond: one to the solid)", "what_changes": "the atom's replaced neighbours, and where an atom has unlike bonds the one that breaks", "here": "1 NH, bond to *NH (a back bond)"}], "method": {"slab": "The slab was cut from the bulk crystal, with two sheets of tetrahedra. Its lowest layers are held at the bulk's places, and their cut bonds are capped with H. Its top was annealed with the learned potential PET-MAD-S 1.6, and r²SCAN+rVV10 then chose among several forms. For this record DFT relaxed all but the 40 held atoms of the slab's 112 (Si₃₂NH₁₆O₆₂F), in a periodic cell of 12.86 by 12.86 Å at 99° (1.63 nm²) that is 25 Å high.", "dft": "Plane-wave PAW DFT, with a cutoff of 570 eV (around which the plane waves fade out), the Γ point alone, Gaussian smearing of 0.01 eV and a dipole correction. Each gas is one molecule in a box, at the same cutoff. Structures were converged on r²SCAN+rVV10's own forces, to 0.03 eV/Å unless a doubt says otherwise, by our optimiser, in which a learned potential only chooses the next point. Each energy is then a single point with a search for lower electronic states, magnetic ones included. The values in HSE06-D3(BJ), rev-vdW-DF2, RPBE and ωB97M-V are such single points on r²SCAN+rVV10's structures, and not those methods' own minima or saddles. RPBE has no dispersion term, so can put a state that dispersion binds, as it does a large adsorbed molecule, far too high.", "search": "Paths were searched with the potential PET-MAD (PET-MAD-S 1.6, learned from r²SCAN without spin), with D3(BJ) added. From 1 choice of reacting atoms it relaxed 160 poses with the bonds half made, tried to climb from 10 of them to saddles, and drove the bonds from 16 other starts, and found 18 paths, repeats included. 2 of the lowest paths were then tried in DFT. The record gives one that runs downhill from the gas if there is one, and otherwise the lowest, preferring those without side reactions. Each saddle has a negative curvature in DFT, and was followed down on both sides. A lower path, or another reaction altogether, may exist. Any barrier between the gas and the path's start wasn't searched for in DFT. Beside those counts, a second search from 27 new starts, with another learned potential, offered DFT no further path. DFT also relaxed an adsorbed form that an earlier search had met on this surface, for this step or another. That gave the adsorbed complex.", "clusters": "A value “on a cluster” is the slab's in ωB97M-V, plus the named method's less ωB97M-V's on CH9F2NO2Si2, which is cut from each structure around the reacting atoms, with H on its 5 cut bonds. A gas is its own cluster. Those runs are the DFT code's, all-electron and scalar-relativistic, with the functionals in x2c-TZVPPall with added diffuse functions, and with no counterpoise correction. CCSD(T) is on restricted Hartree–Fock orbitals, with a frozen core and frozen natural orbitals, in x2c-TZVPPall, and MP2 adds the step to x2c-QZVPPall with diffuse functions, without extrapolating. Whatever the cluster leaves out, such as most of a molecule's binding by dispersion, stays the hybrid's. As a test of the cut, the change from r²SCAN+rVV10 to ωB97M-V in the barrier differs by 0.10 eV between cluster and slab, or 4% of that value. The lowest product has a cluster of its own, around its reacting atoms and any other changed bonds, which is cut from the surface before the step too. No test of that cut is given.", "zero_point_terms": "They are harmonic, from the vibrations of 12 atoms at and around the reacting bonds, with all the others held.", "warnings": "The optimiser's points go through the program's interface for dynamics, which can warn of a trajectory's energy whenever the search jumps to an unrelated structure. A real change of electronic state at a given structure shows against its single point, and is then listed as a doubt."}, "known_errors": ["Where 17 saddles from the same search were set against experiments, mostly for small molecules on silicon and metals, r²SCAN+rVV10's energy from the gas was off by 0.38 eV on average (70% of their mean size), and too low in 16. Against seven measured activation energies of eliminations from silanes, halodisilanes and germanes in the gas, r²SCAN+rVV10 with zero-point terms was off by 0.18 eV on average (8%), and missed our mark on the changes between like reactions (0.28 eV off, or about 100% of their mean size). On those molecules ωB97M-V (7%) and CCSD(T) (5%) met our marks. The highest step of one atom's removal didn't predict the measured activation energies of eight whole etches of Si and SiO₂, and missed our mark. Three of those, all by halogens or their atoms, had a stage for which no path to a stable product was found, and the other five were off by 0.8 eV on average (about 80%).", "In a random 44 steps with a whole barrier, a harder search from another seed moved that by a mean 0.04 eV (3%), and lowered no highest saddle by over 0.05 eV, but in two it found only a barrier 0.3 or 0.5 eV (5 or 48%) higher. Of eight with a partial or stray path, it lowered one by 1.05 eV (75% of those barriers' mean). Of 11 with no barrier, it gave a saddle in one. ", "Energies are electronic ones, extrapolated to no smearing, with no zero-point, thermal or entropy terms and no spin–orbit coupling. They hold for this slab and coverage, and the slab's size wasn't varied for this case."], "reacting_bonds": {"mechanism_searched": "The reacting Si atom gains F, and its N gains CH₃. The learned potential found no product in which those two stay apart, so they may keep a dative bond (···).", "site_and_mechanism": "directly", "bonds_to_form": ["Si81–F117", "N85–C113"], "bonds_to_break": ["F117–C113"], "bonds_free_to_break_or_stay": ["Si81–N85"]}, "outcome": "One saddle was found on the path.", "values": [{"quantity": "barrier", "definition": "The energy of the saddle less that of the adsorbed complex. The path itself starts 0.09 eV above the latter, and no barrier between those two was calculated.", "eV": {"r²SCAN+rVV10": 2.62, "CCSD(T) on a cluster": 2.93, "HSE06-D3(BJ)": 2.93, "rev-vdW-DF2": 2.53, "RPBE": 2.86, "ωB97M-V": 2.84}, "agreement": "The slab's 4 methods with dispersion span 0.40 eV, or 15% of r²SCAN+rVV10's value.", "zero_point_term_to_add_eV": {"r²SCAN+rVV10": -0.05}}, {"quantity": "saddle's energy from the gas", "definition": "The energy of the saddle less that of the reactants apart. It's negative where the saddle lies below the gas's level.", "eV": {"r²SCAN+rVV10": 2.17, "CCSD(T) on a cluster": 2.49, "HSE06-D3(BJ)": 2.52, "rev-vdW-DF2": 2.12, "RPBE": 2.8, "ωB97M-V": 2.4}, "agreement": "The slab's 4 methods with dispersion agree on the sign, and span 0.40 eV, or 18% of r²SCAN+rVV10's value. RPBE, without dispersion, has the same sign as r²SCAN+rVV10.", "zero_point_term_to_add_eV": {"r²SCAN+rVV10": 0.0}}, {"quantity": "reverse barrier", "definition": "The energy of the saddle less that of the path's end.", "eV": {"r²SCAN+rVV10": 2.75, "CCSD(T) on a cluster": 3.01, "HSE06-D3(BJ)": 2.94, "rev-vdW-DF2": 2.5, "RPBE": 2.39, "ωB97M-V": 2.92}, "agreement": "The slab's 4 methods with dispersion span 0.44 eV, or 16% of r²SCAN+rVV10's value.", "zero_point_term_to_add_eV": {"r²SCAN+rVV10": -0.14}}, {"quantity": "adsorption energy", "definition": "The energy of the adsorbed complex less that of the reactants apart. It's negative where the gas binds, before it reacts. Only places near the reacting sites were searched.", "eV": {"r²SCAN+rVV10": -0.45, "CCSD(T) on a cluster": -0.44, "HSE06-D3(BJ)": -0.41, "rev-vdW-DF2": -0.41, "RPBE": -0.06, "ωB97M-V": -0.44}, "agreement": "The slab's 4 methods with dispersion agree on the sign, and span 0.04 eV, or 9% of r²SCAN+rVV10's value. RPBE, without dispersion, has the same sign as r²SCAN+rVV10.", "zero_point_term_to_add_eV": {"r²SCAN+rVV10": 0.04}}, {"quantity": "reaction energy", "definition": "The energy of the path's end less that of the reactants apart. It's negative where the step releases energy. The product is the minimum in which this path ends, and may not be the lowest.", "eV": {"r²SCAN+rVV10": -0.58, "CCSD(T) on a cluster": -0.52, "HSE06-D3(BJ)": -0.42, "rev-vdW-DF2": -0.38, "RPBE": 0.41, "ωB97M-V": -0.51}, "agreement": "The slab's 4 methods with dispersion agree on the sign, and span 0.20 eV, or 34% of r²SCAN+rVV10's value. RPBE, without dispersion, has the opposite sign to r²SCAN+rVV10.", "zero_point_term_to_add_eV": {"r²SCAN+rVV10": 0.14}}, {"quantity": "reaction energy to the lowest product found", "definition": "The same equation's energy, to the lowest product found, which was built from another form of it by exchanging the places of unlike groups on one or two atoms, and relaxed by DFT. No path to that product was calculated. This case's series take this value. Its route or site: directly. In it Si81 is bonded to F117, O57, O78, F112 and N85; N85 is bonded to H111, C113, Si61 and Si81; C113 is bonded to H115, H114, H116 and N85; F117 is bonded to Si81.", "eV": {"r²SCAN+rVV10": -0.65, "CCSD(T) on a cluster": -0.59, "HSE06-D3(BJ)": -0.5, "rev-vdW-DF2": -0.48, "RPBE": 0.29, "ωB97M-V": -0.59}, "agreement": "The slab's 4 methods with dispersion agree on the sign, and span 0.17 eV, or 26% of r²SCAN+rVV10's value. RPBE, without dispersion, has the opposite sign to r²SCAN+rVV10."}], "rate_constants": {"about": "log₁₀ of rates in s⁻¹ over one saddle at one site, by harmonic transition-state theory. Each takes its method's energies, and r²SCAN+rVV10's quantum vibrations of the atoms that the zero-point terms cover, with those under 50 cm⁻¹ raised to that. The spread is that of the methods with dispersion. It isn't the whole error, since tunnelling, other paths, anharmonic motion and the other atoms' entropy are left out. None is given where a barrier is too low for the theory, or from a molecule that the method binds by under 3kT. They haven't been checked against measurements, and aren't rates of growth or etching.", "tables": [{"of": "From the gas over the saddle. It's for a free site and an ideal gas at 1 Torr, and holds while adsorbed molecules mostly desorb again. None is given where they would mostly fill the site.", "rates": [{"celsius": 25, "log10_per_second": {"r²SCAN+rVV10": -35.4, "CCSD(T) on a cluster": -40.9, "HSE06-D3(BJ)": -41.3, "rev-vdW-DF2": -34.6, "RPBE": -46.1, "ωB97M-V": -39.4}, "spread_in_decades": 6.7}, {"celsius": 250, "log10_per_second": {"r²SCAN+rVV10": -19.6, "CCSD(T) on a cluster": -22.7, "HSE06-D3(BJ)": -22.9, "rev-vdW-DF2": -19.1, "RPBE": -25.6, "ωB97M-V": -21.8}, "spread_in_decades": 3.8}, {"celsius": 600, "log10_per_second": {"r²SCAN+rVV10": -10.9, "CCSD(T) on a cluster": -12.8, "HSE06-D3(BJ)": -12.9, "rev-vdW-DF2": -10.6, "RPBE": -14.5, "ωB97M-V": -12.2}, "spread_in_decades": 2.3}]}, {"of": "From the adsorbed complex over the saddle. The molecule can desorb instead, so this doesn't rank gases by how readily they react.", "rates": [{"celsius": 25, "log10_per_second": {"r²SCAN+rVV10": -32.0, "CCSD(T) on a cluster": -37.3, "HSE06-D3(BJ)": -37.2, "rev-vdW-DF2": -30.5, "RPBE": null, "ωB97M-V": -35.7}, "spread_in_decades": 6.8}, {"celsius": 250, "log10_per_second": {"r²SCAN+rVV10": -13.4, "CCSD(T) on a cluster": -16.4, "HSE06-D3(BJ)": -16.3, "rev-vdW-DF2": -12.5, "RPBE": null, "ωB97M-V": -15.5}, "spread_in_decades": 3.9}, {"celsius": 600, "log10_per_second": {"r²SCAN+rVV10": -3.4, "CCSD(T) on a cluster": -5.2, "HSE06-D3(BJ)": -5.2, "rev-vdW-DF2": -2.9, "RPBE": null, "ωB97M-V": -4.7}, "spread_in_decades": 2.3}]}, {"of": "Backwards from the path's end over the saddle.", "rates": [{"celsius": 25, "log10_per_second": {"r²SCAN+rVV10": -31.3, "CCSD(T) on a cluster": -35.7, "HSE06-D3(BJ)": -34.5, "rev-vdW-DF2": -27.1, "RPBE": -25.2, "ωB97M-V": -34.1}, "spread_in_decades": 8.6}, {"celsius": 250, "log10_per_second": {"r²SCAN+rVV10": -11.9, "CCSD(T) on a cluster": -14.5, "HSE06-D3(BJ)": -13.8, "rev-vdW-DF2": -9.5, "RPBE": -8.4, "ωB97M-V": -13.5}, "spread_in_decades": 5.0}, {"celsius": 600, "log10_per_second": {"r²SCAN+rVV10": -1.5, "CCSD(T) on a cluster": -3.1, "HSE06-D3(BJ)": -2.6, "rev-vdW-DF2": -0.1, "RPBE": 0.5, "ωB97M-V": -2.5}, "spread_in_decades": 3.0}]}]}, "states": {"about": "All of these are r²SCAN+rVV10's, unless a key names another method. An atom's number is its place in the cell, and a bonded neighbour is any atom within about 1.3 times the sum of the covalent radii, which at a saddle can be a mere contact. Energies count from the surface before the step, with any arriving gas far away. An imaginary wavenumber is from DFT's curvature along a direction that the optimiser's model gave, so its size is a lower limit. Stiff vibrations are the harmonic ones above 1300 cm⁻¹, of the atoms around the reacting bonds alone. A slab's gap and edges are those of the whole thin slab at its k-points, surface states and underside included, so they aren't the material's own. Where a molecule has no bound empty level, its LUMO is a state of its box. The dipole is the whole cell's, and is positive where its positive end is on top.", "in_order": [{"state": "the surface before the step", "is": "a minimum", "lengths_Å": {"Si81–N85": 1.69}, "stiff_vibrations_per_cm": [3551], "bonded_neighbours_Å": {"Si81": "F112 1.59, O78 1.62, O57 1.62, N85 1.69", "N85": "H111 1.01, Si81 1.69, Si61 1.70"}, "bader_charges_e": {"Si81": 3.34, "N85": -2.0}, "gap_eV": {"r²SCAN+rVV10": 5.98, "HSE06-D3(BJ)": 6.91}, "band_edges_from_the_vacuum_eV": {"r²SCAN+rVV10": {"highest_filled": -7.41, "lowest_empty": -1.43}, "HSE06-D3(BJ)": {"highest_filled": -8.2, "lowest_empty": -1.29}}, "dipole_e_Å": 0.06, "angles_deg": {"Si81–N85–Si61": 134}}, {"state": "the arriving gas", "is": "a molecule of CH₃F", "lengths_Å": {"F117–C113": 1.39}, "stiff_vibrations_per_cm": [1481, 1491, 1491, 3025, 3110, 3112], "bonded_neighbours_Å": {"C113": "H115 1.09, H116 1.09, H114 1.09, F117 1.39", "F117": "C113 1.39"}, "bader_charges_e": {"C113": 0.62, "F117": -0.67}, "homo_lumo_gap_eV": {"r²SCAN+rVV10": 8.36, "HSE06-D3(BJ)": 9.09}}, {"state": "the adsorbed complex", "is": "a minimum off the path, the lowest that was found with the gas whole, which may lie at another site", "energy_eV": -0.45, "lengths_Å": {"F117–C113": 1.42, "F117–H102": 1.76, "F117–O98": 2.71}, "stiff_vibrations_per_cm": [1464, 1483, 1490, 3051, 3151, 3173, 3551], "bonded_neighbours_Å": {"O98": "H102 0.97, Si74 1.62", "H102": "O98 0.97", "C113": "H116 1.09, H115 1.09, H114 1.09, F117 1.42", "F117": "C113 1.42"}, "bader_charges_e": {"O98": -1.48, "H102": 0.65, "C113": 0.54, "F117": -0.68, "sum over the atoms from the gas": 0.01}, "gap_eV": {"r²SCAN+rVV10": 5.99, "HSE06-D3(BJ)": 6.94}, "dipole_e_Å": 0.06}, {"state": "the path's start", "is": "a minimum", "energy_eV": -0.36, "lengths_Å": {"Si81–F117": 3.61, "N85–C113": 3.72, "F117–C113": 1.41, "Si81–N85": 1.69}}, {"state": "the saddle", "is": "a saddle", "energy_eV": 2.17, "lengths_Å": {"Si81–F117": 1.78, "N85–C113": 2.34, "F117–C113": 2.02, "Si81–N85": 1.79}, "angles_deg": {"C113–F117–Si81": 106, "N85–Si81–F117": 82, "F117–C113–N85": 65, "Si81–N85–C113": 94}, "imaginary_wavenumber_per_cm": 486, "stiff_vibrations_per_cm": [1427, 1457, 3126, 3297, 3322, 3491], "bonded_neighbours_Å": {"Si81": "O78 1.63, O57 1.68, F112 1.66, F117 1.78, N85 1.79", "N85": "H111 1.02, Si61 1.74, Si81 1.79", "C113": "H116 1.08, H114 1.08, H115 1.08", "F117": "Si81 1.78"}, "bader_charges_e": {"Si81": 3.35, "N85": -1.79, "C113": 0.15, "F117": -0.77, "sum over the atoms from the gas": -0.22}, "gap_eV": {"r²SCAN+rVV10": 3.01, "HSE06-D3(BJ)": 4.06}, "dipole_e_Å": 0.18}, {"state": "the path's end", "is": "a minimum", "energy_eV": -0.58, "lengths_Å": {"Si81–F117": 1.62, "N85–C113": 1.51, "F117–C113": 2.75, "Si81–N85": 2.05}, "stiff_vibrations_per_cm": [1374, 1448, 1509, 1522, 3070, 3154, 3179, 3413], "bonded_neighbours_Å": {"Si81": "O57 1.62, O78 1.64, F117 1.62, F112 1.67, N85 2.05", "N85": "H111 1.02, C113 1.51, Si61 1.80, Si81 2.05", "C113": "H114 1.08, H115 1.09, H116 1.09, N85 1.51", "F117": "Si81 1.62"}, "bader_charges_e": {"Si81": 3.35, "N85": -1.57, "C113": 0.29, "F117": -0.87, "sum over the atoms from the gas": -0.44}, "gap_eV": {"r²SCAN+rVV10": 6.61, "HSE06-D3(BJ)": 7.67}, "dipole_e_Å": -0.02}]}, "structures": {"about": "Positions in Å of the reacting groups and the atoms that hold them, with the vacuum along +z. The minima and saddles are r²SCAN+rVV10's. The slab is periodic in its plane, so two bonded atoms may be printed a cell apart.", "the path's start": "O57 5.24 11.10 11.61; Si61 7.45 14.07 11.85; O78 3.75 13.10 12.38; Si81 5.08 12.26 12.72; N85 6.43 13.25 12.95; H111 6.87 13.12 13.86; F112 4.81 11.53 14.12; C113 4.02 14.61 15.44; H114 4.77 14.28 16.15; H115 3.54 15.53 15.76; H116 4.45 14.73 14.44; F117 3.03 13.60 15.37", "the saddle": "O57 5.35 11.30 11.59; Si61 7.41 14.01 11.85; O78 3.70 13.06 12.43; Si81 4.96 12.17 12.98; N85 6.45 13.16 13.03; H111 7.08 12.79 13.73; F112 4.50 10.78 13.75; C113 5.57 14.68 14.58; H114 5.16 14.57 15.57; H115 4.91 15.07 13.82; H116 6.61 14.93 14.52; F117 4.76 12.83 14.62", "the path's end": "O57 5.64 11.33 11.67; Si61 7.38 14.13 11.83; O78 3.80 13.12 12.47; Si81 4.89 11.99 12.95; N85 6.37 13.40 13.13; H111 7.05 12.79 13.59; F112 3.81 10.74 13.16; C113 5.96 14.40 14.18; H114 5.60 13.86 15.05; H115 5.16 15.01 13.78; H116 6.79 15.03 14.47; F117 5.33 11.74 14.49"}, "run_times": ["relaxations with the learned potential PET-MAD and D3(BJ) (112 atoms): 49 s on 8 vCPUs (AMD EPYC).", "r²SCAN+rVV10 relaxation, with the learned potential PET-MAD choosing the steps, 9 runs (112 to 117 atoms): 44 to 96 s each on 16 vCPUs (AMD EPYC, AMD EPYC 9755, Intel Xeon, Intel Xeon 6975P-C).", "r²SCAN+rVV10 single point, with a search for lower electronic states, 12 runs (112 to 117 atoms): 52 to 154 s each on 16 vCPUs (AMD EPYC, AMD EPYC 9755, Intel Xeon, Intel Xeon 6975P-C).", "search for the lowest product with the learned potential PET-MAD and D3(BJ) (117 atoms): 178 s on 16 vCPUs (AMD EPYC).", "search for the step's paths with the learned potential PET-MAD and D3(BJ) (117 atoms): 1,517 s on 16 vCPUs (AMD EPYC).", "starts for a second search with the learned potential PET-MAD and D3(BJ) (117 atoms): 317 s on 8 vCPUs (Intel Xeon).", "searches for saddles and their ends with a learned potential, and not DFT (117 atoms): 29 s on one shared H100.", "r²SCAN+rVV10 relaxation of a molecule in the DFT code, with the learned potential PET-MAD choosing the steps (5 atoms): 12 s on 8 vCPUs (AMD EPYC).", "r²SCAN+rVV10 single point of a molecule in the DFT code, with a search for lower electronic states (5 atoms): 22 s on 8 vCPUs (AMD EPYC).", "r²SCAN+rVV10 search for saddles and their ends in the DFT code, with the learned potential PET-MAD choosing the steps (117 atoms): 575 s on 16 vCPUs (AMD EPYC).", "rev-vdW-DF2 single point, with a search for lower electronic states, 2 runs (112 to 117 atoms): 51 to 87 s each on 16 vCPUs (AMD EPYC, AMD EPYC 9755).", "RPBE single point, with a search for lower electronic states, 2 runs (112 to 117 atoms): 48 to 63 s each on 16 vCPUs (AMD EPYC, AMD EPYC 9755).", "HSE06-D3(BJ) single point, with a search for lower electronic states (117 atoms): 14 s on one H100.", "ωB97M-V single point, with a search for lower electronic states (117 atoms): 28 s on one H100.", "rev-vdW-DF2 single point of a molecule in the DFT code, with a search for lower electronic states (5 atoms): 15 s on 8 vCPUs (AMD EPYC).", "RPBE single point of a molecule in the DFT code, with a search for lower electronic states (5 atoms): 9 s on 8 vCPUs (AMD EPYC).", "HSE06-D3(BJ) single point of a molecule in the DFT code, with a search for lower electronic states (5 atoms): 16 s on 8 vCPUs (AMD EPYC).", "ωB97M-V single point of a molecule in the DFT code, with a search for lower electronic states (5 atoms): 39 s on 8 vCPUs (AMD EPYC).", "HSE06-D3(BJ) single point, with a search for lower electronic states (112 atoms): 262 s on 16 vCPUs (Intel Xeon).", "ωB97M-V single point, with a search for lower electronic states (112 atoms): 1,061 s on 16 vCPUs (Intel Xeon).", "rev-vdW-DF2 single points on 3 structures in the DFT code, with a search for lower electronic states (117 atoms): 218 s on 16 vCPUs (Intel Xeon 6975P-C).", "RPBE single points on 3 structures in the DFT code, with a search for lower electronic states (117 atoms): 188 s on 16 vCPUs (AMD EPYC 9755).", "HSE06-D3(BJ) single points on 3 structures in the DFT code, with a search for lower electronic states (117 atoms): 82 s on one H100.", "ωB97M-V single points on 3 structures in the DFT code, with a search for lower electronic states (117 atoms): 81 s on one H100.", "r²SCAN+rVV10 force constants by finite differences in the DFT code, 4 runs (112 to 117 atoms): 526 to 1,353 s each on 16 vCPUs (AMD EPYC, AMD EPYC 9755, Intel Xeon).", "r²SCAN+rVV10 force constants by finite differences in the DFT code (5 atoms): 70 s on 8 vCPUs (AMD EPYC).", "single points of a molecule or a capped cluster in HSE06-D3(BJ), ωB97M-V, r²SCAN+rVV10, in a triple-zeta basis, in the DFT code, 6 runs (5 to 17 atoms): 3 to 21 s each on 8 vCPUs (AMD EPYC, AMD EPYC 9755, Intel Xeon).", "CCSD(T) of a molecule or a capped cluster in a triple-zeta basis, with MP2 in a quadruple-zeta one, in the DFT code, 5 runs (12 to 17 atoms): 35 to 169 s each on 16 vCPUs (AMD EPYC, AMD EPYC 9755, Intel Xeon).", "CCSD(T) of a molecule or a capped cluster in a triple-zeta basis, with MP2 in a quadruple-zeta one, in the DFT code (5 atoms): 6 s on 8 vCPUs (AMD EPYC)."]}